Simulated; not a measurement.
{"title": "Selective deposition: MoO₂Cl₂ [dichlorodioxomolybdenum] on a layer of the inhibitor SiMe₃(NMe₂) [(dimethylamino)trimethylsilane] on bare amorphous Al₂O₃", "layer": {"each_molecule_binds_by": "SiMe₃(NMe₂) → SiC₄H₁₂N* + CH₃*", "molecules_in_the_full_cell": 1, "molecules_per_nm2": 0.9, "note": "The layer is taken as given here, whether or not it would form and last at a process's temperature."}, "notation": "A star marks what is bound to the surface, and an inhibitor's group is written as its formula in square brackets.", "series": [{"series": "Selective deposition: MoO₂Cl₂ [dichlorodioxomolybdenum] on a layer of SiMe₃(NMe₂) [(dimethylamino)trimethylsilane] on each surface", "what_changes": "the surface"}, {"series": "Selective deposition: each precursor on a layer of SiMe₃(NMe₂) [(dimethylamino)trimethylsilane] on bare amorphous Al₂O₃", "what_changes": "the precursor"}, {"series": "Selective deposition: MoO₂Cl₂ [dichlorodioxomolybdenum] on a layer of each inhibitor on bare amorphous Al₂O₃", "what_changes": "the inhibitor"}], "method": {"slab": "The slab was cut from a glass that the learned potential PET-MAD-S 1.6 quenched from the melt, and that r²SCAN+rVV10 relaxed to zero stress. Its lower part is held, and carries three split water molecules. That potential placed the water, and annealed the slab, and r²SCAN+rVV10 then chose among several forms. Learned potentials proposed the layer's packing. For this record DFT relaxed all but the 52 held atoms of the slab's 121 (Al₃₆SiC₅H₂₁NO₅₇), in a periodic cell of 10.36 by 10.70 Å at 90° (1.11 nm²) that is 27.5 Å high.", "dft": "Plane-wave PAW DFT, with a cutoff of 540 eV (around which the plane waves fade out), the Γ point alone, Gaussian smearing of 0.01 eV and a dipole correction. Each gas is one molecule in a box, at the same cutoff. Structures were converged on r²SCAN+rVV10's own forces, to 0.05 eV/Å, or at worst 0.1, unless a doubt says otherwise, by our optimiser, in which a learned potential only chooses the next point. Each energy is then a single point with a search for lower electronic states, magnetic ones included. The values in HSE06-D3(BJ), optB88-vdW and rev-vdW-DF2 are such single points on r²SCAN+rVV10's structures, and not those methods' own minima or saddles.", "search": "The structures were proposed by the potential PET-MAD (PET-MAD-S 1.6, learned from r²SCAN without spin), with D3(BJ) added. For binding, the whole precursor was dropped on the layer from up to 32 starts, and the lowest were briefly annealed with the layer. A reaction's own start counts as bound too, unless the potential's way in to it has a hump that would hinder it. A lower start behind such a hump is noted, or listed as a reaction if it binds by over 1.8 eV. Each search's energies count from the lowest, in DFT, of a few forms of the layer alone, among them any lower one that it had itself made. These reactions were searched, unless a note says otherwise: up to three sorts with the face itself, at the roomiest places that the layer leaves, and the likeliest of a few sorts of attack on the inhibitor. For each, the precursor was lowered into the layer from up to 32 starts, held with its bonds half made, and annealed. The lowest structures were climbed to saddles, or scanned along those bonds. Where the top was low, the precursor was also drawn back out by stages, to look for a higher point on its way in. DFT then converged the best path's top and its products, but didn't follow the path between them. A saddle has a negative curvature in DFT along the reacting bonds, and may have soft unstable motions besides. Where none was reached, the top is a structure that springs held, without the springs' energy, which can lie above or below the true saddle. Where the way in has a top too, the values are for the one whose free energy at 500 K is estimated to be higher, and each rate takes whichever is higher by its own method and temperature. A second learned potential also annealed some of the best structures, and its structure is used where DFT found that clearly lower. A lower pose or path, or another reaction altogether, may exist.", "states": "All of these are r²SCAN+rVV10's, unless a key names another method. An atom's number is its place in the cell, and a bonded neighbour is any atom within about 1.3 times the sum of the covalent radii, which at a saddle can be a mere contact. Energies count from the surface before the step, with any arriving gas far away. A slab's gap and edges are those of the whole thin slab at its k-points, surface states and underside included, so they aren't the material's own. The dipole is the whole cell's, and is positive where its positive end is on top. The room above a site is the mean distance to the inhibitors' nearest heavy atom from points 1.5, 3 and 4.5 Å above it, each counted up to 6 Å. Positions are those of the precursor and the atoms that hold it, with the vacuum along +z.", "rates": "Rates are by transition-state theory, from each named method's energies on r²SCAN+rVV10's structures, with a value for each temperature. The spread is the range of the methods' logarithms. rev-vdW-DF2 and optB88-vdW are close kin, so their agreement shows little. Gases are ideal, with their translation, rigid rotation, symmetry number and spin. Calculated vibrations are r²SCAN+rVV10's harmonic ones, of the whole molecule and of the surface's light atoms that it engages. A small imaginary one counts as real, and any under 50 cm⁻¹ is raised to that. Estimated vibrations come from a rule of ours, which turns a gas's rigid motions into soft vibrations and is fitted to calculated ones, so their prefactors are only typical ones. On 919 calculated states, most of them outside that fit, it misses the free energy's thermal part by 12% on average (about 13-fold in a rate at 280 °C), and by far more with bulky ligands, so it's shifted to match a like calculated state where there is one. Every site is taken to cover 0.2 nm², to match the calculated one, to ignore its neighbours and to trap each molecule that strikes it while it's empty. Desorption follows from that by detailed balance. “At once” marks a constant over kT/h, about 10¹³ s⁻¹, where this theory fails and no spread is given. A reaction's rate is how fast an unreacted site is converted for good, if that were its only reaction. A product can fall back until its by-product leaves, or until a further step uses it up, which is assumed to take a second. Only the time that a site spends unreacted is counted, so a rate can exceed that step's. The rate includes the wait for a molecule, so it can't exceed the collisions, and methods that all reach that limit may still differ on the barrier. Tunnelling, other conformers and a weakly bound molecule's free gliding are left out, so the spread isn't the whole error. These are single steps on an ideal face, and not rates of growth."}, "known_errors": ["This method's transition states missed our check against measurements: r²SCAN+rVV10 put 18 of 19, mostly of small molecules on silicon and metals, lower against the gas than experiments do, and was off by 0.38 eV on average (76% of their mean size, or 3.7 decades in a rate at 250 °C), and rev-vdW-DF2 by 0.30 eV (59%). A second check judged r²SCAN+rVV10's mean errors by pass marks that we fixed beforehand. Its measurements are mostly of small molecules, and its desorptions mostly of weakly bound ones, near 200 K. The 55 free-energy barriers to desorption from metals were 22% off, mostly too high, which passes, but is no better than guessing one value for all (rev-vdW-DF2 was 30% off, mostly too low, and misses). Without Au and Ag r²SCAN+rVV10's error is 32%, which would miss. The 31 on bare oxides and graphite were 18% off, which passes (rev-vdW-DF2 was 29% off, and misses). The 20 prefactors of desorption were 1.5 decades off, mostly too high, which only just passes, but is no better than guessing one value for all. The 16 free-energy barriers to a first reaction on metals were 26% off, mostly too low, which misses (rev-vdW-DF2 was 26% off, mostly too low, and misses). The 14 free-energy barriers to a layer's decomposition on metals were 51% off, mostly too high, which misses, and is no better than guessing one value for all (rev-vdW-DF2 was 50% off, and misses). The worst was four times too high, in a perfect layer that left its fragments no free site, and 3 more layers gave no value. The 10 chances that a precursor reacts at a collision were 4.2 decades off, too high in 8, which misses, and is no better than guessing one value for all (rev-vdW-DF2 was 4.0 decades off, too high in 8, and misses). About half of those references are our estimates from the dose that saturates a face, whereas the calculation is for its best site. The 12 chances that H₂ or CH₄ reacts at a collision with a metal were 1.6 decades off, too high in 12, which passes (rev-vdW-DF2 was 1.0 decades off, too high in 10, and passes). The 43 full layers' densities were 27% off, which misses. On metals the outcome was right for 42 of 43 molecules that react on heating, and 18 of 27 that leave whole, which misses. Another 5 of its slowest cases hadn't ended. No rate was checked for a precursor of Mo, Ru or Hf, on a native oxide, or for any precursor on a layer.", "The layer is one packing in a small periodic cell, on an ideal slab, and a missing molecule repeats in every cell. A real layer has a range of gaps, and boundaries and dirt, and can spread aside to make room. A co-reactant can also change it, as by hydrolysing a silane's remaining ligands. So these numbers don't say whether a real film grows. No barrier in a layer has been checked against a measurement.", "Forty cases on layers were searched again, from another seed and with twice the effort. In r²SCAN+rVV10, 76 bound states moved by 0.06 eV on average (5% of the binding), and three were lower by 0.2 to 0.9 eV. 126 reactions' tops moved by 0.15 eV (13% of their mean distance from the gas's level): 12 were lower by 0.2 to 1.3 eV, and 14 higher by 0.2 to 1.0. So the fastest rate at 250 °C moved over a hundredfold on 17 of 75 faces. Both searches share their potentials and their rules for sites, and can miss the same path.", "Outside the rates, energies are electronic ones, extrapolated to no smearing, with no zero-point, thermal or entropy terms and no spin–orbit coupling. They hold for this slab and coverage, and the slab's size wasn't varied for this case.", "These are calculated steps on ideal slabs, and no forecast of whether or where a film grows, even where the methods agree. A rule that we built on such steps called 22 of 50 published cases of selective deposition rightly (44%), where always saying “no selectivity” gets 25."], "doubts": ["This is one patch of 1.1 nm² of one glass, whose sites differ from each other and from other patches'."], "on_the_full_layer": {"the_layer_alone": {"room_above_the_roomiest_site_Å": 4.4, "gap_eV": {"r²SCAN+rVV10": 4.24, "HSE06-D3(BJ)": 5.04}, "band_edges_from_the_vacuum_eV": {"r²SCAN+rVV10": {"highest_filled": -5.12, "lowest_empty": -0.87}, "HSE06-D3(BJ)": {"highest_filled": -5.74, "lowest_empty": -0.7}}, "dipole_e_Å": 0.59}, "binding": {"value": {"quantity": "adsorption energy of the whole precursor, which is negative where it binds", "eV": {"r²SCAN+rVV10": -1.77, "HSE06-D3(BJ)": -1.61, "optB88-vdW": -1.77, "rev-vdW-DF2": -1.52}, "agreement": "The slab's 4 methods with dispersion agree on the sign, and span 0.25 eV, or 14% of r²SCAN+rVV10's value."}, "held_by": "bonding of its O to the face's Al and bonding of its Mo to the face's O", "shortest_distances_Å": {"its Mo to the face's O": 2.08, "its O to the face's Al": 1.89}, "height_of_its_Mo_above_the_undisturbed_layer's_highest_heavy_atom_Å": -2.1, "bader_charge_of_the_bound_molecule_e": -0.51, "changes_among_the_surface's_own_bonds": "O67–Al75 parted"}, "reactions": [{"sort": "scission of its Mo–Cl bond", "equation": "MoO₂Cl₂ → MoO₂Cl* + Cl*", "outcome": "DFT converged a saddle, which in the learned potential leads from the whole precursor to the products. On the way in between the inhibitors, the potential found no hump that lay above both its own top of the reaction and a level 1.1 eV under the gas.", "values": [{"quantity": "energy of the saddle, from the layer and the gas apart", "eV": {"r²SCAN+rVV10": -0.49, "HSE06-D3(BJ)": -0.35, "optB88-vdW": -0.51, "rev-vdW-DF2": -0.29}, "agreement": "The slab's 4 methods with dispersion agree on the sign, and span 0.22 eV, or 45% of r²SCAN+rVV10's value."}, {"quantity": "barrier, from the bound precursor to the saddle", "eV": {"r²SCAN+rVV10": 1.28, "HSE06-D3(BJ)": 1.27, "optB88-vdW": 1.26, "rev-vdW-DF2": 1.23}, "agreement": "The slab's 4 methods with dispersion span 0.05 eV, or 4% of r²SCAN+rVV10's value."}, {"quantity": "reaction energy with all the products on the surface, from the layer and the gas apart", "eV": {"r²SCAN+rVV10": -1.3, "HSE06-D3(BJ)": -1.22, "optB88-vdW": -1.17, "rev-vdW-DF2": -0.98}, "agreement": "The slab's 4 methods with dispersion agree on the sign, and span 0.32 eV, or 25% of r²SCAN+rVV10's value."}], "states": [{"state": "the reaction's top", "energy_eV": -0.49, "lengths_Å": {"Mo122–O69": 1.98, "Cl126–Al83": 2.45, "Mo122–Cl126": 3.11}, "height_of_its_Mo_above_the_undisturbed_layer's_highest_heavy_atom_Å": -2.2, "other_changes_among_the_surface's_own_bonds": "Al72–O85 formed, and O67–Al75 parted", "bonded_neighbours_Å": {"O69": "Al80 1.81, Al68 1.83, Mo122 1.98", "Al83": "O87 1.78, O85 1.81, O86 1.83, O64 1.89, Cl126 2.45", "Mo122": "O123 1.72, O124 1.75, O69 1.98, O79 2.10, Cl125 2.27", "Cl126": "Al83 2.45"}, "bader_charges_e": {"O69": -1.48, "Al83": 2.57, "Mo122": 2.68, "Cl126": -0.81}, "gap_eV": {"r²SCAN+rVV10": 1.32, "HSE06-D3(BJ)": 2.43}, "dipole_e_Å": 0.47}, {"state": "the products on the surface", "energy_eV": -1.3, "lengths_Å": {"Mo122–O69": 2.05, "Cl126–Al83": 2.27, "Mo122–Cl126": 4.34}, "height_of_its_Mo_above_the_undisturbed_layer's_highest_heavy_atom_Å": -2.4, "other_changes_among_the_surface's_own_bonds": "Al72–O85 formed, and O67–Al75 and Al75–O79 parted", "bonded_neighbours_Å": {"O69": "Al80 1.78, Al68 1.81, Mo122 2.05", "Al83": "O87 1.78, O86 1.86, O64 1.88, O85 1.89, Cl126 2.27", "Mo122": "O124 1.76, O123 1.79, O79 2.03, O69 2.05, O61 2.18, Cl125 2.31", "Cl126": "Al83 2.27, Al73 2.65"}, "bader_charges_e": {"O69": -1.51, "Al83": 2.57, "Mo122": 2.69, "Cl126": -0.85}, "gap_eV": {"r²SCAN+rVV10": 1.68, "HSE06-D3(BJ)": 2.79}, "dipole_e_Å": 0.32}], "positions_Å": {"the reaction's top": "O64 4.39 -0.13 12.71; Al68 3.47 2.39 13.75; O69 2.78 3.60 14.95; Al75 -1.55 2.41 15.83; O79 0.47 2.90 14.52; Al80 2.41 5.21 14.22; Al83 4.84 -0.05 14.54; O85 4.60 -1.83 14.82; O86 4.98 1.77 14.51; O87 6.55 -0.48 14.80; Al88 0.49 6.54 16.05; Mo122 1.48 3.11 16.35; O123 1.11 4.74 16.80; O124 0.05 2.25 16.89; Cl125 2.99 2.73 18.00; Cl126 2.82 0.35 15.86"}}, {"sort": "an attack across the Si–O bond that anchors the inhibitor", "equation": "O–[C₄H₁₂NSi]* + MoO₂Cl₂ → O–MoOCl₂(O[C₄H₁₂NSi])*", "outcome": "DFT converged a saddle. On the way in between the inhibitors, the potential found no hump that lay above both its own top of the reaction and a level 1.1 eV under the gas.", "doubts": ["Some of these results are doubtful; see the notes after them."], "values": [{"quantity": "energy of the saddle, from the layer and the gas apart", "eV": {"r²SCAN+rVV10": 0.95, "HSE06-D3(BJ)": 1.06, "optB88-vdW": 0.97, "rev-vdW-DF2": 1.14}, "agreement": "The slab's 4 methods with dispersion agree on the sign, and span 0.19 eV, or 20% of r²SCAN+rVV10's value."}, {"quantity": "barrier, from the bound precursor to the saddle", "eV": {"r²SCAN+rVV10": 2.72, "HSE06-D3(BJ)": 2.68, "optB88-vdW": 2.74, "rev-vdW-DF2": 2.66}, "agreement": "The slab's 4 methods with dispersion span 0.08 eV, or 3% of r²SCAN+rVV10's value."}, {"quantity": "reaction energy with all the products on the surface, from the layer and the gas apart", "eV": {"r²SCAN+rVV10": -0.89, "HSE06-D3(BJ)": -0.91, "optB88-vdW": -0.85, "rev-vdW-DF2": -0.66}, "agreement": "The slab's 4 methods with dispersion agree on the sign, and span 0.25 eV, or 28% of r²SCAN+rVV10's value."}], "states": [{"state": "the reaction's top", "energy_eV": 0.95, "lengths_Å": {"Si100–O123": 1.87, "Mo122–O71": 2.3, "Si100–O71": 1.96}, "height_of_its_Mo_above_the_undisturbed_layer's_highest_heavy_atom_Å": -1.6, "bonded_neighbours_Å": {"O71": "Al88 1.87, Al89 2.07, Si100 1.96, Mo122 2.30", "Si100": "C101 1.85, C105 1.89, O123 1.87, O71 1.96, N110 1.90", "Mo122": "O124 1.69, O123 1.75, O78 2.20, O71 2.30, Cl125 2.24, Cl126 2.47", "O123": "Mo122 1.75, Si100 1.87"}, "bader_charges_e": {"O71": -1.61, "Si100": 3.05, "Mo122": 2.6, "O123": -1.05}, "gap_eV": {"r²SCAN+rVV10": 1.11, "HSE06-D3(BJ)": 2.0}, "dipole_e_Å": 0.12}, {"state": "the products on the surface", "energy_eV": -0.89, "lengths_Å": {"Si100–O123": 1.66, "Mo122–O71": 1.88, "Si100–O71": 3.54}, "height_of_its_Mo_above_the_undisturbed_layer's_highest_heavy_atom_Å": -0.8, "bonded_neighbours_Å": {"O71": "Al88 1.81, Al89 2.24, Mo122 1.88", "Si100": "O123 1.66, N110 1.82, C105 1.84, C101 1.85", "Mo122": "O124 1.66, O123 1.87, O71 1.88, Cl125 2.34, Cl126 2.34", "O123": "Si100 1.66, Mo122 1.87"}, "bader_charges_e": {"O71": -1.33, "Si100": 3.07, "Mo122": 2.62, "O123": -1.32}, "gap_eV": {"r²SCAN+rVV10": 0.35, "HSE06-D3(BJ)": 1.2}, "dipole_e_Å": 0.38}], "notes_on_the_results": {"doubts": ["Its saddle wasn't followed down to the reactants and the products."]}}], "rates": {"celsius": [250, 400, 550], "gas_pressure_Pa": 10, "log10_collisions_with_a_site_per_second": [4.2, 4.2, 4.1], "the_whole_molecule": {"vibrations": "estimated", "entropy_of_adsorption_J_per_mol_K_at_400_C_and_1_bar": -210, "desorption": {"log10_prefactor_per_second_at_400_C": 18.9, "arrhenius_activation_energy_eV_at_400_C": {"r²SCAN+rVV10": 1.71, "rev-vdW-DF2": 1.46, "optB88-vdW": 1.71, "HSE06-D3(BJ)": 1.55}, "log10_rate_constant_per_second": {"r²SCAN+rVV10": [2.4, 6.1, 8.5], "rev-vdW-DF2": [4.9, 8.0, 10.0], "optB88-vdW": [2.5, 6.2, 8.5], "HSE06-D3(BJ)": [4.0, 7.3, 9.4], "spread": [2.5, 1.9, 1.5]}}, "log10_share_of_sites_taken_if_it_did_not_react": {"r²SCAN+rVV10": [0.0, -2.0, -4.3], "rev-vdW-DF2": [-0.7, -3.9, -5.9], "optB88-vdW": [0.0, -2.0, -4.4], "HSE06-D3(BJ)": [-0.2, -3.2, -5.3], "spread": [0.7, 1.9, 1.6]}}, "reactions": [{"equation": "MoO₂Cl₂ → MoO₂Cl* + Cl*", "note": "By r²SCAN+rVV10 at 250 °C its product mostly falls back, so its rate rests on the assumed further step, and would be higher if that is quicker.", "vibrations": "calculated and estimated", "over_its_transition_state_from_the_bound_molecule": {"log10_prefactor_per_second_at_400_C": 13.2, "arrhenius_activation_energy_eV_at_400_C": {"r²SCAN+rVV10": 1.34, "rev-vdW-DF2": 1.29, "optB88-vdW": 1.32, "HSE06-D3(BJ)": 1.32}, "log10_rate_constant_per_second": {"r²SCAN+rVV10": [0.3, 3.2, 5.0], "rev-vdW-DF2": [0.8, 3.5, 5.3], "optB88-vdW": [0.5, 3.3, 5.1], "HSE06-D3(BJ)": [0.5, 3.3, 5.1], "spread": [0.5, 0.3, 0.3]}}, "log10_reverse_rate_constant_per_second": {"r²SCAN+rVV10": [4.9, 6.7, 7.9], "rev-vdW-DF2": [6.0, 7.6, 8.6], "optB88-vdW": [6.3, 7.8, 8.8], "HSE06-D3(BJ)": [4.2, 6.2, 7.5], "spread": [2.1, 1.6, 1.3]}, "log10_rate_of_first_reaching_its_product_per_site_per_second": {"r²SCAN+rVV10": [0.3, 1.2, 0.7], "rev-vdW-DF2": [0.0, -0.3, -0.6], "optB88-vdW": [0.5, 1.3, 0.8], "HSE06-D3(BJ)": [0.3, 0.1, -0.2], "spread": [0.5, 1.6, 1.4]}, "log10_rate_per_site_per_second_if_it_were_the_only_reaction": {"r²SCAN+rVV10": [-4.6, -5.5, -7.2], "rev-vdW-DF2": [-5.9, -7.9, -9.2], "optB88-vdW": [-5.8, -6.5, -8.0], "HSE06-D3(BJ)": [-4.0, -6.1, -7.7], "spread": [1.9, 2.4, 2.0]}}, {"equation": "O–[C₄H₁₂NSi]* + MoO₂Cl₂ → O–MoOCl₂(O[C₄H₁₂NSi])*, where the inhibitor's group is in square brackets", "note": "By r²SCAN+rVV10 at 550 °C its product mostly falls back, so its rate rests on the assumed further step, and would be higher if that is quicker.", "vibrations": "estimated", "over_its_transition_state_from_the_bound_molecule": {"log10_prefactor_per_second_at_400_C": 13.2, "log10_rate_constant_per_second": {"r²SCAN+rVV10": [-13.6, -7.6, -3.8], "rev-vdW-DF2": [-13.0, -7.2, -3.4], "optB88-vdW": [-13.7, -7.7, -3.9], "HSE06-D3(BJ)": [-13.1, -7.3, -3.5], "spread": [0.7, 0.5, 0.5]}}, "log10_rate_per_site_per_second_if_it_were_the_only_reaction": {"r²SCAN+rVV10": [-13.6, -9.6, -9.8], "rev-vdW-DF2": [-13.7, -11.1, -11.2], "optB88-vdW": [-13.7, -9.8, -10.0], "HSE06-D3(BJ)": [-13.3, -10.4, -9.7], "spread": [0.4, 1.5, 1.5]}}]}}, "run_times": ["annealing of the layer with the learned potential PET-MAD and D3(BJ) (121 atoms): 426 s on 16 vCPUs (AMD EPYC).", "search for the precursor's poses on the layer with the learned potential PET-MAD and D3(BJ) (126 atoms): 847 s on 16 vCPUs (AMD EPYC).", "search for the precursor's reaction in the layer with the learned potential PET-MAD and D3(BJ), 2 runs (126 atoms): 1,437 to 3,513 s each on 16 vCPUs (AMD EPYC, Intel Xeon).", "r²SCAN+rVV10 relaxation of a molecule in the DFT code, with the learned potential PET-MAD choosing the steps (5 atoms): 22 s on 8 vCPUs (AMD EPYC).", "r²SCAN+rVV10 single point of a molecule in the DFT code, with a search for lower electronic states (5 atoms): 33 s on 8 vCPUs (AMD EPYC).", "r²SCAN+rVV10 relaxation, with the learned potential PET-MAD choosing the steps, 8 runs (121 to 126 atoms): 18 to 260 s each on 16 vCPUs (AMD EPYC, Intel Xeon).", "anneals by molecular dynamics, and relaxations with a learned potential, and not DFT, 5 runs (126 atoms): 118 to 184 s each on one shared H100.", "r²SCAN+rVV10 single point, with a search for lower electronic states, 6 runs (121 to 126 atoms): 44 to 477 s each on 16 vCPUs (AMD EPYC, Intel Xeon).", "r²SCAN+rVV10 search for a saddle in the DFT code, with the learned potential PET-MAD choosing the steps, 2 runs (126 atoms): 279 to 618 s each on 16 vCPUs (AMD EPYC, Intel Xeon).", "rev-vdW-DF2 single point, with a search for lower electronic states (121 atoms): 55 s on 16 vCPUs (AMD EPYC).", "optB88-vdW single point, with a search for lower electronic states (121 atoms): 40 s on 16 vCPUs (AMD EPYC).", "HSE06-D3(BJ) single point, with a search for lower electronic states (121 atoms): 254 s on 16 vCPUs (AMD EPYC).", "rev-vdW-DF2 single point of a molecule in the DFT code, with a search for lower electronic states (5 atoms): 16 s on 8 vCPUs (AMD EPYC).", "optB88-vdW single point of a molecule in the DFT code, with a search for lower electronic states (5 atoms): 15 s on 8 vCPUs (AMD EPYC).", "HSE06-D3(BJ) single point of a molecule in the DFT code, with a search for lower electronic states (5 atoms): 23 s on 8 vCPUs (AMD EPYC).", "rev-vdW-DF2 single points on 5 structures in the DFT code, with a search for lower electronic states (126 atoms): 944 s on 16 vCPUs (Intel Xeon).", "optB88-vdW single points on 5 structures in the DFT code, with a search for lower electronic states (126 atoms): 233 s on 16 vCPUs (AMD EPYC).", "HSE06-D3(BJ) single points on 5 structures in the DFT code, with a search for lower electronic states (126 atoms): 1,510 s on 16 vCPUs (AMD EPYC).", "r²SCAN+rVV10 force constants by finite differences in the DFT code, 2 runs (121 to 126 atoms): 215 to 1,122 s each on 16 vCPUs (AMD EPYC, Intel Xeon).", "r²SCAN+rVV10 force constants by finite differences in the DFT code (5 atoms): 143 s on 8 vCPUs (AMD EPYC)."]}